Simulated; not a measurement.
{"material": "amorphous SiO₂/largely crystalline HfO₂ with an oxide layer of Tm, at 3.6×10¹⁴ cations/cm²", "family": "thinner and thicker dipole layers between amorphous silica and largely crystalline hafnia", "design": {"dopant": "Tm", "codopant": null, "share": 50, "cations": 4}, "added_cations_1e14_per_cm2": {"Tm": 3.63}, "method": "Learned potentials made this structure. NEP89 quenched the two films, and PET-MAD relaxed them, and then, with every mass set to 25 u, melted the middle of the stack at 5000 K, held it at 3200 K for 4.5 ps, cooled it to 1400 K in 9 ps and then to 100 K, and relaxed it. r²SCAN in our DFT code at 500 eV (PAW, Γ point, dipole correction) then relaxed it for up to 12 steps, towards 0.12 eV/Å. Atoms tagged 0 stayed where the potentials put them, and those tagged 2 moved as one body. The undoped stacks' and crystalline oxides' values were calculated beforehand in our DFT code, with the same PAW files. A threshold shift is the vacuum step of a blank, which is the same stack with a layer of HfO₂, less this stack's. The learned potential is poor for open 4f shells, so it melted Lu in place of Tm, and only the DFT relaxation tells the two apart. There Tm is trivalent, with its 4f electrons held in the core, so their levels are left out of the gap. The blank's layer has as many cations as this one. What HSE06 adds to the blank is taken from a blank with eight. No cell was tested for whether bonds still join the silica to the hafnia.", "check_against_measurements": "At this dose the method failed its check. With La, Al and Y, mean shifts from the blank were 0.165 V off, where predicting no shift gives 0.166, though the three came out in the measured order. From the stack with no layer, which wasn't the check's zero, they were 0.05 V off. The measured values were interpolated or scaled from other doses, and the other elements and quantities are unchecked at this one. No measured shift was compared for Tm.", "limits": "There is no silicon channel, gate metal or fixed charge, and the layer was put at the interface by hand. The potentials have no explicit long-range electrostatics. PET-MAD's energies favour large dipoles more than r²SCAN's do, so it probably exaggerates differences between layers. The slab's free faces can set its gap. The melt's height is fixed by an assumed volume for each oxide, which the added thickness mostly repeats.", "note": "This is one small glass. Its step scatters from glass to glass by 0.6 to 1.2 V, depending on the layer, so only the mean of many is a prediction. A state's shares are as our DFT code divides it among the atoms, and another division would give other shares.", "caution": "Some of these results are doubtful; see the notes after them.", "zero_of_the_shifts": "The blank only adds HfO₂ to HfO₂, which should shift nothing, yet its vacuum step lies 0.21 ± 0.05 V from that of the stack with no layer, for an unknown cause. So the zero of these shifts is unsure by about that much, and those from the blank were mostly more negative than the measured ones. This layer's mean shift is negative from the blank and positive from the stack with no layer, so the calculation doesn't show which way it moves a threshold.", "threshold_shift_of_all_cells_V": {"mean": -0.012, "standard_error": 0.068, "cells": 128, "mean_from_the_stack_with_no_layer": 0.201}, "r2SCAN": {"vacuum_step_hafnia_less_silica_eV": -1.99, "slab_gap_eV": 3.905, "highest_filled_state_shares": {"Si": 0.02, "O": 0.94, "Hf": 0.0, "Tm": 0.03}, "lowest_empty_state_shares": {"Si": 0.0, "O": 0.37, "Hf": 0.62, "Tm": 0.0}, "threshold_shift_V": -0.417, "largest_force_left_eV_per_angstrom": 0.078, "dopants": {"Tm": {"effective_coordination_number": 5.09, "oxygen_bond_angstrom": 2.199, "share_of_its_oxygens_on_Si": 0.7, "share_of_its_oxygens_on_Hf": 0.55}}, "Si_O_Si_bridges": 39, "oxygens_on_one_Si": 17, "O_O_bonds": 0}, "structure_from_the_learned_potentials": {"cell_angstrom": [10.5, 10.5, 28.0], "elements": "Si O O O O O Si O O O O O Si Si O Si O O O Si O O O Si O Si Si Si O O Si Si O Si Si Si O O O Si Si O Si O O Si O O O O O Si O Si O O O O Si O Si O Si O O O O O O O O O O O O O O O Hf Hf O O O O O Hf Hf Hf Hf O O O O O O O Hf O Hf Hf O Hf O Hf Hf O O O O O Hf O O O O O O Hf O O O Hf O O Hf Hf O Hf O O Hf O Hf Hf O Hf O O O O O O Hf Hf O O Tm Tm Tm O O O Tm O", "tags": "1101111100111111100001001000011101100010000010000010101010100010111001111112221212212121112122112122222122211121121221121211111222122122111222111111111111", "positions_angstrom": [[9.606, 1.403, 11.674], [8.868, 10.274, 16.627], [5.498, 1.942, 7.86], [6.867, 6.744, 11.246], [3.574, 2.28, 14.481], [3.49, 7.948, 9.932], [2.488, 6.766, 9.461], [9.48, 8.668, 13.611], [8.62, 5.064, 6.761], [3.021, 6.167, 8.067], [2.263, 1.831, 12.133], [6.205, 1.732, 14.652], [6.386, 8.29, 11.056], [4.801, 1.255, 13.979], [8.822, 5.114, 11.992], [6.707, 5.919, 14.594], [3.861, 5.169, 12.867], [2.45, 4.68, 5.858], [6.457, 4.384, 8.089], [3.416, 8.642, 6.322], [3.221, 0.674, 7.5], [8.354, 5.846, 9.305], [1.993, 8.897, 7.118], [6.089, 3.212, 7.038], [7.502, 9.248, 11.729], [8.752, 9.887, 7.383], [2.376, 6.126, 6.552], [6.188, 8.374, 7.873], [5.011, 3.895, 6.035], [3.844, 1.578, 9.957], [3.52, 8.528, 11.448], [3.494, 1.087, 11.45], [9.232, 0.253, 6.083], [8.358, 6.207, 10.881], [9.049, 8.976, 12.07], [0.744, 7.982, 7.644], [3.233, 3.182, 7.853], [9.786, 8.64, 7.555], [1.041, 7.482, 9.166], [7.53, 5.58, 7.877], [8.826, 3.444, 6.662], [0.48, 1.343, 7.701], [0.002, 1.269, 6.141], [3.533, 9.895, 5.291], [2.486, 5.626, 10.58], [3.462, 3.5, 6.254], [7.404, 2.807, 6.19], [4.726, 8.61, 7.255], [8.807, 0.345, 8.702], [3.287, 2.171, 5.347], [9.387, 7.489, 11.348], [3.953, 1.818, 8.402], [3.005, 10.037, 11.435], [2.821, 0.724, 5.894], [1.214, 5.432, 12.832], [9.991, 2.781, 5.734], [4.833, 1.295, 12.352], [9.069, 2.975, 8.204], [2.599, 5.867, 12.205], [6.768, 6.92, 7.454], [9.789, 1.638, 8.761], [0.836, 6.633, 6.714], [0.752, 4.421, 15.688], [7.237, 9.408, 7.209], [5.063, 8.508, 11.917], [10.288, 1.892, 10.27], [8.141, 2.006, 11.876], [3.229, 7.18, 5.641], [1.272, 0.677, 5.38], [8.076, 6.663, 14.442], [3.343, 1.958, 18.905], [6.223, 8.596, 9.477], [8.853, 5.547, 19.02], [6.763, 8.889, 15.025], [5.952, 0.097, 17.051], [9.942, 5.412, 22.66], [1.885, 5.418, 22.699], [7.453, 3.67, 20.891], [1.66, 9.022, 16.435], [0.737, 0.163, 22.279], [6.644, 4.421, 14.098], [9.979, 3.662, 20.702], [1.886, 8.912, 22.699], [4.384, 10.26, 14.434], [4.686, 5.424, 22.64], [9.53, 0.159, 18.466], [3.317, 8.917, 21.164], [9.289, 3.5, 18.384], [3.575, 7.271, 18.298], [3.564, 9.057, 19.138], [4.688, 1.924, 22.642], [2.645, 7.546, 12.384], [9.979, 7.164, 20.703], [4.728, 7.169, 20.682], [8.172, 3.159, 16.78], [5.064, 3.513, 16.609], [8.57, 5.42, 21.187], [0.184, 2.14, 18.202], [8.569, 1.92, 21.186], [0.737, 7.165, 22.281], [7.455, 7.172, 20.891], [5.978, 0.172, 22.274], [4.687, 8.921, 22.638], [1.575, 1.656, 13.98], [0.738, 3.664, 22.281], [2.199, 0.164, 20.881], [4.727, 3.667, 20.686], [8.447, 1.791, 19.109], [5.376, 6.402, 15.266], [3.456, 5.345, 18.951], [5.979, 3.671, 22.274], [0.899, 10.167, 17.879], [5.551, 7.959, 17.812], [7.127, 5.422, 22.704], [3.367, 7.922, 16.346], [2.201, 3.667, 20.884], [9.942, 8.92, 22.658], [8.601, 8.637, 15.511], [5.866, 2.075, 18.584], [1.889, 1.913, 22.698], [2.176, 5.144, 15.571], [5.979, 7.172, 22.271], [0.109, 4.872, 17.201], [0.068, 7.775, 16.021], [4.91, 3.894, 18.605], [6.537, 2.079, 16.611], [10.285, 2.012, 13.079], [3.318, 1.917, 21.167], [7.13, 1.923, 22.709], [7.451, 0.173, 20.892], [7.119, 7.088, 18.633], [7.127, 8.923, 22.704], [3.317, 5.419, 21.166], [5.06, 9.127, 15.9], [2.198, 7.167, 20.879], [8.569, 8.923, 21.185], [8.635, 8.827, 19.068], [1.53, 7.487, 18.117], [9.996, 4.619, 14.667], [4.726, 0.17, 20.685], [9.947, 1.914, 22.655], [9.977, 0.16, 20.7], [10.206, 6.755, 17.896], [4.608, 0.352, 18.58], [1.424, 0.045, 15.108], [8.321, 7.209, 17.052], [10.049, 6.396, 13.399], [8.437, 3.448, 13.346], [1.92, 1.542, 17.288], [6.234, 5.331, 18.634], [9.861, 10.282, 11.63], [3.395, 10.46, 16.988], [4.067, 4.552, 14.822], [1.115, 2.806, 15.635]]}, "structure_after_r2SCAN": {"cell_angstrom": [10.5, 10.5, 28.0], "elements": "Si O O O O O Si O O O O O Si Si O Si O O O Si O O O Si O Si Si Si O O Si Si O Si Si Si O O O Si Si O Si O O Si O O O O O Si O Si O O O O Si O Si O Si O O O O O O O O O O O O O O O Hf Hf O O O O O Hf Hf Hf Hf O O O O O O O Hf O Hf Hf O Hf O Hf Hf O O O O O Hf O O O O O O Hf O O O Hf O O Hf Hf O Hf O O Hf O Hf Hf O Hf O O O O O O Hf Hf O O Tm Tm Tm O O O Tm O", "tags": "1101111100111111100001001000011101100010000010000010101010100010111001111112221212212121112122112122222122211121121221121211111222122122111222111111111111", "positions_angstrom": [[9.506, 1.347, 11.617], [8.334, 10.182, 16.586], [5.498, 1.942, 7.86], [6.796, 6.755, 11.208], [3.241, 2.095, 14.498], [3.512, 7.821, 9.954], [2.444, 6.717, 9.461], [9.194, 8.666, 13.628], [8.62, 5.064, 6.761], [3.021, 6.167, 8.067], [2.054, 1.648, 12.099], [5.838, 1.549, 14.757], [6.317, 8.299, 11.03], [4.485, 1.082, 14.007], [8.674, 5.082, 11.98], [6.398, 5.779, 14.518], [3.636, 5.032, 12.862], [2.45, 4.68, 5.858], [6.457, 4.384, 8.089], [3.416, 8.642, 6.322], [3.221, 0.674, 7.5], [8.344, 5.852, 9.303], [1.993, 8.897, 7.118], [6.089, 3.212, 7.038], [7.431, 9.276, 11.664], [8.752, 9.887, 7.383], [2.376, 6.126, 6.552], [6.188, 8.374, 7.873], [5.011, 3.895, 6.035], [3.783, 1.581, 9.961], [3.484, 8.467, 11.434], [3.344, 1.008, 11.402], [9.232, 0.253, 6.083], [8.288, 6.199, 10.875], [8.948, 8.958, 12.052], [0.744, 7.982, 7.644], [3.233, 3.182, 7.853], [9.786, 8.64, 7.555], [1.031, 7.491, 9.168], [7.53, 5.58, 7.877], [8.826, 3.444, 6.662], [0.48, 1.343, 7.701], [0.002, 1.269, 6.141], [3.533, 9.895, 5.291], [2.321, 5.586, 10.582], [3.462, 3.5, 6.254], [7.404, 2.807, 6.19], [4.726, 8.61, 7.255], [8.807, 0.345, 8.702], [3.287, 2.171, 5.347], [9.307, 7.464, 11.386], [3.953, 1.818, 8.402], [2.917, 9.95, 11.306], [2.821, 0.724, 5.894], [1.025, 5.537, 12.852], [9.991, 2.781, 5.734], [4.623, 1.211, 12.395], [9.069, 2.975, 8.204], [2.436, 5.842, 12.202], [6.768, 6.92, 7.454], [9.789, 1.638, 8.761], [0.836, 6.633, 6.714], [0.422, 4.106, 15.62], [7.237, 9.408, 7.209], [5.017, 8.527, 11.922], [10.267, 1.87, 10.277], [8.02, 1.914, 11.74], [3.229, 7.18, 5.641], [1.272, 0.677, 5.38], [7.748, 6.564, 14.386], [2.731, 1.686, 18.871], [6.169, 8.62, 9.463], [8.408, 5.36, 18.88], [6.363, 8.738, 14.998], [5.458, -0.098, 17.068], [9.28, 5.22, 22.613], [1.223, 5.226, 22.652], [6.791, 3.478, 20.844], [1.255, 8.747, 16.369], [0.075, -0.03, 22.233], [6.373, 4.29, 14.004], [9.317, 3.47, 20.656], [1.224, 8.719, 22.653], [4.004, 10.088, 14.4], [4.024, 5.232, 22.594], [8.996, -0.032, 18.441], [2.655, 8.724, 21.118], [8.853, 3.286, 18.381], [3.177, 7.061, 18.289], [2.973, 8.843, 19.086], [4.026, 1.731, 22.596], [2.631, 7.501, 12.399], [9.317, 6.972, 20.656], [4.066, 6.976, 20.636], [7.735, 3.035, 16.791], [4.721, 3.382, 16.628], [7.908, 5.228, 21.14], [-0.324, 1.828, 18.254], [7.907, 1.728, 21.14], [0.075, 6.972, 22.235], [6.793, 6.98, 20.845], [5.316, -0.02, 22.228], [4.025, 8.729, 22.592], [1.32, 1.377, 13.916], [0.076, 3.471, 22.235], [1.537, -0.028, 20.835], [4.065, 3.475, 20.64], [7.858, 1.608, 19.026], [5.09, 6.229, 15.257], [2.91, 5.135, 18.905], [5.317, 3.479, 22.228], [0.315, 9.845, 17.762], [5.111, 7.793, 17.809], [6.465, 5.229, 22.657], [2.981, 7.68, 16.31], [1.539, 3.475, 20.838], [9.28, 8.728, 22.612], [8.196, 8.553, 15.438], [5.277, 1.898, 18.611], [1.226, 1.721, 22.652], [1.855, 4.798, 15.544], [5.317, 6.979, 22.225], [-0.246, 4.5, 17.131], [-0.301, 7.442, 15.782], [4.436, 3.775, 18.594], [6.139, 1.882, 16.712], [10.092, 1.961, 13.052], [2.656, 1.724, 21.121], [6.467, 1.731, 22.662], [6.789, -0.019, 20.846], [6.743, 6.964, 18.548], [6.464, 8.731, 22.658], [2.655, 5.227, 21.12], [4.651, 8.931, 15.882], [1.536, 6.975, 20.833], [7.907, 8.73, 21.139], [7.899, 8.73, 19.051], [1.072, 7.196, 17.992], [9.717, 4.454, 14.593], [4.064, -0.022, 20.639], [9.284, 1.721, 22.609], [9.315, -0.032, 20.653], [9.824, 6.403, 17.631], [4.059, 0.158, 18.557], [1.032, -0.241, 15.027], [7.98, 7.135, 16.988], [9.836, 6.384, 13.524], [8.219, 3.382, 13.222], [1.368, 1.231, 17.236], [5.723, 5.226, 18.714], [9.83, 10.232, 11.638], [2.903, 10.207, 16.942], [3.788, 4.331, 14.795], [0.698, 2.489, 15.565]]}, "notes_on_the_results": {"known_limit": "Where our DFT code holds a lanthanide's 4f shell in the core, it uses pslibrary's PAW files with an added f projector. That projector was set by agreement with VASP, so a repeat in VASP isn't wholly independent. "}, "run_times": ["melt and quench of 2 cells with the learned potential PET-MAD, 64 runs (154 atoms): 1,906 to 5,126 s each on 4 vCPUs (AMD EPYC, Intel Xeon).", "r²SCAN relaxation in our DFT code, 128 runs (154 atoms): 114 to 823 s each on 16 vCPUs (AMD EPYC, Intel Xeon).", "HSE06 single point in our DFT code, 4 runs (154 atoms): 477 to 564 s each on 16 vCPUs (AMD EPYC)."]}